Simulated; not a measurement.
{"step": "W(CH3)2(CH)* → W(CH3)2* + CH*", "face": "W(110)", "about": "Part of a network of reactions for the thermal atomic layer deposition of W on itself. The slab was cut from the crystal at rev-vdW-DF2's lattice (a = 3.172 Å), and is 6.7 Å thick, with its lowest 50% of atoms held. In rev-vdW-DF2's tests of this slab with Cl, CO and an adatom, a finer k-mesh than the energies' moved an energy of adsorption by up to 0.04 eV (2.1%), a wider cell (where the site was the same) by 0.010 eV (0.5%), and more held layers by 0.02 eV (0.8%), where the percentages are of those energies' mean size.", "method": "Plane-wave PAW DFT in our DFT code. rev-vdW-DF2 made the structures and vibrations, from starts that learned potentials proposed, and r²SCAN+rVV10, optB88-vdW and RPBE are single points on those structures. optB88-vdW is close kin to rev-vdW-DF2, so their agreement shows little, and RPBE has no dispersion, so it binds large fragments too weakly. A star marks what is adsorbed. Each fragment is alone in its cell on a clean face, where a film that grows is crowded and rough. Energies are electronic, with no zero-point energy unless they say so. The slab is W64, with its lowest 32 atoms held, in a cell of 1.14 nm² by 25 Å, with a dipole correction. Its k-mesh is 3×3 for structures and 3×3 for energies, which are extrapolated from a Gaussian smearing of 0.2 eV. Each energy had a search for lower electronic states. rev-vdW-DF2's also tested for a magnet, and the other methods have spin only where it found one. Wavenumbers are with the slab held still, so by the reduced mass the stretch of a bond to one of its atoms is too low, by up to about half where that atom is much the lighter. Reactants and products are each at their lowest found, and apart, from runs that aren't among those timed here. Atoms count as bonded within 1.22 times the sum of their covalent radii plus 0.1 Å, and hollows of different stacking aren't told apart.", "search": "The learned potential PET-MAD began 18 scans and 40 guesses with the bonds half made, and refined the lowest, which it also tried at 24 other places. Another learned potential climbed from 32 copies of the lowest tops. DFT tried 4 of the lowest paths, and a lower one may exist. Moves between sites and conformers are taken to be faster than the step. One calculator jumped between all these structures, which is the likely cause of any warning on its trajectory's energy.", "known_errors": ["Against 15 barriers of small molecules on Ru, Rh, Ir and NiAl, derived from measurements (three are those of functionals that match molecular beams, one of them RPBE), the mean absolute error was 0.41 eV (46% of the mean size) in rev-vdW-DF2, 0.50 (55%) in r²SCAN+rVV10, 0.35 (39%) in optB88-vdW and 0.16 (18%) in RPBE. On average rev-vdW-DF2 put the 7 from the gas 0.56 eV (77%) too low, the 5 splittings on the surface 0.29 eV (31%) too low and the 3 recombinations 0.28 eV (22%) too high. In rev-vdW-DF2, 29 differences between them of over 0.2 eV (0.87 on average) were 58% off, and 86% had the right sign. So rev-vdW-DF2 missed our pass mark (0.2 eV and 25%, with differences under 50% off and 85% right in sign). RPBE met it. Trends between faces are barely tested. No measured case had a halogen, a precursor or a large ligand, or was on Mo or a silicide.", "In all 26 whole reactions that were checked against tabulated enthalpies (of metal halides, carbonyls and RuO₄), all four methods put the way from the gaseous precursor to the film too far uphill, by a mean 1.6 to 1.9 eV a molecule (47% to 57% of the mean size). Their spread doesn't show this error, and how it's shared among the steps is unknown.", "A random 162 steps were searched again on PET-MAD alone, about three times as hard and from another seed. In rev-vdW-DF2 its top was over 0.1 eV lower (about 14% of a typical barrier) in 24, and that much higher in 11. Only 10 of the lower ones were converged saddles that lead to the products, and those were at most 0.5 eV lower.", "As a test of the program alone, VASP made r²SCAN+rVV10 single points on the same structures for 1099 steps of smaller fragments without spin. Its barriers differed from our DFT code's by a mean 0.004 eV (0.6% of their mean size), and by at most 0.03."], "outcome": "The top is a saddle that was converged on DFT's forces, with a negative curvature along its mode. DFT relaxations from its two sides gave the structures before and after it. Those could stop at 0.05 eV/Å, so either may be a shelf and no true minimum.", "top_above_the_reactants_eV": {"rev-vdW-DF2": 0.42, "r²SCAN+rVV10": 0.42, "optB88-vdW": 0.41, "RPBE": 0.51, "range": "0.10 eV, 23% of their mean size (0.01 eV without RPBE)"}, "reaction_energy_eV": {"rev-vdW-DF2": -0.48, "r²SCAN+rVV10": -0.61, "optB88-vdW": -0.44, "RPBE": -0.39, "range": "0.22 eV, 46% of their mean size (0.17 eV without RPBE)", "signs": "agree"}, "rates": {"about": "By transition-state theory, at kT/h over the highest in free energy of the top and the two sides, with no tunnelling, diffusion or count of equivalent paths. Where two fragments meet, a constant is per site, and is to be multiplied by both coverages. The adsorbate's atoms vibrate harmonically on a rigid slab, with imaginary modes and those under 50 cm⁻¹ raised to that, which understates the entropy of what is loosely bound.", "°C": [200, 300, 400], "forward": {"rev-vdW-DF2_zero_point_change_to_the_top_eV": 0.0, "rev-vdW-DF2_prefactor_over_the_top_at_300_°C_per_s": "1.7e+12", "log10_rate_constant_per_s": {"rev-vdW-DF2": [7.7, 8.5, 9.1], "r²SCAN+rVV10": [7.8, 8.6, 9.1], "optB88-vdW": [7.9, 8.7, 9.2], "RPBE": [6.8, 7.8, 8.4], "range": [1.1, 0.9, 0.8], "range_without_RPBE": [0.2, 0.2, 0.1]}}, "backward": {"rev-vdW-DF2_zero_point_change_to_the_top_eV": -0.01, "rev-vdW-DF2_prefactor_over_the_top_at_300_°C_per_s": "1.5e+13", "log10_rate_constant_per_s": {"rev-vdW-DF2": [3.6, 5.3, 6.5], "r²SCAN+rVV10": [2.3, 4.2, 5.6], "optB88-vdW": [4.2, 5.8, 7.0], "RPBE": [3.7, 5.4, 6.6], "range": [1.9, 1.6, 1.4], "range_without_RPBE": [1.9, 1.6, 1.4]}}}, "in_rev-vdW-DF2": {"apart": {"W(CH3)2(CH)*": "W to 4 W; C to 1 W; H to 1 W; C to 3 W", "W(CH3)2*": "W to 4 W; C to 1 W (×2); H to 1 W (×2)", "CH*": "C to 4 W"}, "along_the_path": {"before": {"eV_against_the_top_on_the_structures_mesh": -0.44, "parting_W1–C10_Å": 2.1, "bonded": "W to 4 W; C to 1 W; H to 1 W; C to 3 W"}, "top": {"eV_against_the_top_on_the_structures_mesh": 0.0, "parting_W1–C10_Å": 3.43, "bonded": "W to 4 W; C to 1 W; H to 1 W; C to 3 W"}, "after": {"eV_against_the_top_on_the_structures_mesh": -0.07, "parting_W1–C10_Å": 3.68, "bonded": "W to 4 W; C to 1 W (×2); H to 1 W; C to 3 W"}}, "at_the_top": {"bonds_to_the_slab_Å": {"W1–W(s)": [2.5, 2.57, 2.83, 3.01], "C6–W(s)": [2.45], "H9–W(s)": [2.1], "C10–W(s)": [2.05, 2.18, 2.19]}, "own_bonds_Å": {"W1–C2": 2.14, "W1–C6": 2.16, "C6–H9": 1.15}, "bader_charge_e": -1.27, "bader_charges_e": {"W1": 0.62, "C2": -0.45, "C6": -0.53, "C10": -1.04}, "work_function_eV": {"clean": 5.02, "with_it": 4.34}, "d_band_centre_of_the_bonded_atoms_when_clean_eV": 0.0, "largest_move_of_a_slab_atom_Å": 0.15, "wavenumbers_cm-1": "54 73 98 99 146 175 182 217 258 315 396 411 477 496 558 586 599 640 643 717 1126 1228 1257 1334 1363 1379 2357 2829 2887 2903 2952 2974 3017", "structure_Å": "W1 0.00 0.00 2.01; C2 -1.17 1.36 3.17; H3 -1.91 2.11 2.86; H4 -0.36 1.92 3.70; H5 -1.66 0.68 3.90; C6 1.69 -1.20 2.59; H7 2.31 -0.51 3.19; H8 1.25 -1.98 3.25; H9 2.50 -1.79 2.02; C10 -3.35 0.16 1.32; H11 -3.33 0.08 2.41; W(s) -1.07 -1.32 0.08; W(s) -1.95 1.31 0.12; W(s) 1.69 -1.31 0.15; W(s) 0.80 1.31 0.03; W(s) -3.84 -1.36 0.02; W(s) -4.71 1.31 0.05"}}, "doubts": ["Some of these results are doubtful; see the notes after them."], "notes_on_the_results": {"doubts": ["On a rigid slab the saddle has no imaginary mode, so its lowest one is left out of the rates."]}, "run_times": ["a search for a fragment's poses with the learned potential PET-MAD (75 atoms): 366 s on 16 vCPUs (AMD EPYC).", "a search for a step's saddles with the learned potential PET-MAD (75 atoms): 811 s on 16 vCPUs (AMD EPYC).", "rev-vdW-DF2 search for a saddle and its ends in our DFT code, with the learned potential PET-MAD choosing the steps, 2 runs (75 atoms): 1,391 to 3,860 s each on 16 vCPUs (Intel Xeon).", "rev-vdW-DF2 relaxation of a slab in our DFT code (64 atoms): 78 s on 16 vCPUs (Intel Xeon).", "rev-vdW-DF2 single point on a slab in our DFT code, with a search for lower electronic states, 3 runs (64 to 75 atoms): 122 to 657 s each on 16 vCPUs (AMD EPYC, Intel Xeon).", "r²SCAN+rVV10 single point on a slab in our DFT code, with a search for lower electronic states, 2 runs (64 to 75 atoms): 151 to 263 s each on 16 vCPUs (AMD EPYC, Intel Xeon).", "optB88-vdW single point on a slab in our DFT code, with a search for lower electronic states, 2 runs (64 to 75 atoms): 45 to 80 s each on 16 vCPUs (AMD EPYC, Intel Xeon).", "RPBE single point on a slab in our DFT code, with a search for lower electronic states, 2 runs (64 to 75 atoms): 29 to 51 s each on 16 vCPUs (AMD EPYC).", "searches for saddles and their ends with a learned potential, and not DFT (75 atoms): 21 s on one shared H100.", "rev-vdW-DF2 force constants of an adsorbate by finite differences in our DFT code, 2 runs (75 atoms): 1,229 to 2,256 s each on 16 vCPUs (AMD EPYC, Intel Xeon)."]}